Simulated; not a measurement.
{"series": "Ions by the loss of X from MoBrX, in the gas", "what_changes": "the ligand X", "about": "These values are gathered from the members' own records, and the series may have further members that aren't given here. A pair of members is compared in the methods that have both. The methods disagree on it if two put it in opposite orders, each by more than any stated margin, and it's otherwise too close to tell if one is within that margin. Signs are counted likewise. A percentage is null where the mean size is within the margin. Agreement between methods doesn't show that they're right.", "quantities": [{"quantity": "the threshold at 0 K of dissociative attachment, with the electron on what is lost, in eV", "methods_and_checks": ["A threshold is the least energy that an electron has to bring for the parts at rest, with no barrier or resonance calculated, and a negative one means that the step gives out energy. Single points in PySCF, in a triple-zeta basis with diffuse functions (quadruple zeta for CCSD(T)), on ωB97X-D3(BJ) structures, with a shared spin–orbit shift and, unless the value is vertical, zero-point energy. A member may never have been made. Each ion has the lowest form that any start reached. Other isomers weren't searched for, and may lie lower. Thresholds of attachment aren't checked against measurements."], "members": [{"member": "e⁻ + MoCpBr → MoBr + Cp⁻ (X = Cp)", "ωB97M-V": 2.0, "PBE0-D3(BJ)": 1.95, "r²SCAN-D4": 1.86, "B2GP-PLYP-D3(BJ)": 2.24, "CCSD(T)": 2.18}, {"member": "e⁻ + MoClBr → MoBr + Cl⁻ (X = Cl)", "ωB97M-V": 0.31, "PBE0-D3(BJ)": 0.34, "r²SCAN-D4": 0.37, "B2GP-PLYP-D3(BJ)": 0.41, "CCSD(T)": 0.36}, {"member": "e⁻ + MoBr2 → MoBr + Br⁻ (X = Br)", "ωB97M-V": -0.01, "PBE0-D3(BJ)": 0.02, "r²SCAN-D4": 0.04, "B2GP-PLYP-D3(BJ)": 0.12, "CCSD(T)": 0.02}], "agreement": {"margin": 0.05, "all methods": {"on_each_member's_sign": {"agree": 2, "disagree": 0, "too_close_to_tell": 1}, "on_each_pair's_order": {"agree": 3, "disagree": 0}}, "PBE0-D3(BJ) against ωB97M-V": {"on_each_member's_sign": {"agree": 2, "disagree": 0, "too_close_to_tell": 1}, "on_each_pair's_order": {"agree": 3, "disagree": 0}, "mean_difference": 0.00333, "mean_absolute_difference_as_percent_of_the_mean_size": 4.7, "mean_absolute_difference_in_changes_between_members_as_percent_of_their_mean_size": 4.0}, "r²SCAN-D4 against ωB97M-V": {"on_each_member's_sign": {"agree": 2, "disagree": 0, "too_close_to_tell": 1}, "on_each_pair's_order": {"agree": 3, "disagree": 0}, "mean_difference": -0.01, "mean_absolute_difference_as_percent_of_the_mean_size": 10.8, "mean_absolute_difference_in_changes_between_members_as_percent_of_their_mean_size": 10.0}, "B2GP-PLYP-D3(BJ) against ωB97M-V": {"on_each_member's_sign": {"agree": 2, "disagree": 0, "too_close_to_tell": 1}, "on_each_pair's_order": {"agree": 3, "disagree": 0}, "mean_difference": 0.157, "mean_absolute_difference_as_percent_of_the_mean_size": 20.3, "mean_absolute_difference_in_changes_between_members_as_percent_of_their_mean_size": 7.0}, "CCSD(T) against ωB97M-V": {"on_each_member's_sign": {"agree": 2, "disagree": 0, "too_close_to_tell": 1}, "on_each_pair's_order": {"agree": 3, "disagree": 0}, "mean_difference": 0.0867, "mean_absolute_difference_as_percent_of_the_mean_size": 11.2, "mean_absolute_difference_in_changes_between_members_as_percent_of_their_mean_size": 7.5}}}, {"quantity": "the threshold at 0 K of dissociative ionisation, in eV", "methods_and_checks": ["A threshold is the least energy that an electron has to bring for the parts at rest, with no barrier or resonance calculated, and a negative one means that the step gives out energy. Single points in PySCF, in a triple-zeta basis with diffuse functions (quadruple zeta for CCSD(T)), on ωB97X-D3(BJ) structures, with a shared spin–orbit shift and, unless the value is vertical, zero-point energy. A member may never have been made. Each ion has the lowest form that any start reached. Other isomers weren't searched for, and may lie lower. The check that follows covers only the members that are marked as within it. On 16 measured thresholds of dissociative ionisation (of halomethanes, three hydrides and three carbonyls), ωB97M-V is off by a mean of 0.25 eV (2.1%), which passes the limit of 3% that was set beforehand, as do its trends."], "members": [{"member": "e⁻ + MoCpBr → MoBr⁺ + Cp + 2 e⁻ (X = Cp)", "note": "ωB97M-V is 0.36 eV from CCSD(T) for this value, so the main value is unsure.", "ωB97M-V": 11.73, "PBE0-D3(BJ)": 11.77, "r²SCAN-D4": 11.79, "B2GP-PLYP-D3(BJ)": 12.06, "CCSD(T)": 12.09}, {"member": "e⁻ + MoClBr → MoBr⁺ + Cl + 2 e⁻ (X = Cl)", "ωB97M-V": 11.85, "PBE0-D3(BJ)": 11.95, "r²SCAN-D4": 12.18, "B2GP-PLYP-D3(BJ)": 11.9, "CCSD(T)": 11.98}, {"member": "e⁻ + MoBr2 → MoBr⁺ + Br + 2 e⁻ (X = Br)", "ωB97M-V": 11.17, "PBE0-D3(BJ)": 11.37, "r²SCAN-D4": 11.6, "B2GP-PLYP-D3(BJ)": 11.34, "CCSD(T)": 11.38}], "agreement": {"margin": 0.05, "all methods": {"on_each_member's_sign": {"agree": 3, "disagree": 0}, "on_each_pair's_order": {"agree": 2, "disagree": 1}}, "PBE0-D3(BJ) against ωB97M-V": {"on_each_member's_sign": {"agree": 3, "disagree": 0}, "on_each_pair's_order": {"agree": 3, "disagree": 0}, "mean_difference": 0.113, "mean_absolute_difference_as_percent_of_the_mean_size": 1.0, "mean_absolute_difference_in_changes_between_members_as_percent_of_their_mean_size": 23.5}, "r²SCAN-D4 against ωB97M-V": {"on_each_member's_sign": {"agree": 3, "disagree": 0}, "on_each_pair's_order": {"agree": 3, "disagree": 0}, "mean_difference": 0.273, "mean_absolute_difference_as_percent_of_the_mean_size": 2.4, "mean_absolute_difference_in_changes_between_members_as_percent_of_their_mean_size": 54.4}, "B2GP-PLYP-D3(BJ) against ωB97M-V": {"on_each_member's_sign": {"agree": 3, "disagree": 0}, "on_each_pair's_order": {"agree": 2, "disagree": 1}, "mean_difference": 0.183, "mean_absolute_difference_as_percent_of_the_mean_size": 1.6, "mean_absolute_difference_in_changes_between_members_as_percent_of_their_mean_size": 41.2}, "CCSD(T) against ωB97M-V": {"on_each_member's_sign": {"agree": 3, "disagree": 0}, "on_each_pair's_order": {"agree": 2, "disagree": 1}, "mean_difference": 0.233, "mean_absolute_difference_as_percent_of_the_mean_size": 2.0, "mean_absolute_difference_in_changes_between_members_as_percent_of_their_mean_size": 33.8}}}, {"quantity": "the threshold at 0 K of dissociative attachment, with the electron on what remains, in eV", "methods_and_checks": ["A threshold is the least energy that an electron has to bring for the parts at rest, with no barrier or resonance calculated, and a negative one means that the step gives out energy. Single points in PySCF, in a triple-zeta basis with diffuse functions (quadruple zeta for CCSD(T)), on ωB97X-D3(BJ) structures, with a shared spin–orbit shift and, unless the value is vertical, zero-point energy. A member may never have been made. Each ion has the lowest form that any start reached. Other isomers weren't searched for, and may lie lower. Thresholds of attachment aren't checked against measurements."], "members": [{"member": "e⁻ + MoCpBr → MoBr⁻ + Cp (X = Cp)", "ωB97M-V": 2.54, "PBE0-D3(BJ)": 2.42, "r²SCAN-D4": 2.25, "B2GP-PLYP-D3(BJ)": 2.88, "CCSD(T)": 2.63}, {"member": "e⁻ + MoClBr → MoBr⁻ + Cl (X = Cl)", "ωB97M-V": 2.66, "PBE0-D3(BJ)": 2.6, "r²SCAN-D4": 2.64, "B2GP-PLYP-D3(BJ)": 2.72, "CCSD(T)": 2.52}, {"member": "e⁻ + MoBr2 → MoBr⁻ + Br (X = Br)", "ωB97M-V": 1.98, "PBE0-D3(BJ)": 2.02, "r²SCAN-D4": 2.06, "B2GP-PLYP-D3(BJ)": 2.16, "CCSD(T)": 1.92}], "agreement": {"margin": 0.05, "all methods": {"on_each_member's_sign": {"agree": 3, "disagree": 0}, "on_each_pair's_order": {"agree": 2, "disagree": 1}}, "PBE0-D3(BJ) against ωB97M-V": {"on_each_member's_sign": {"agree": 3, "disagree": 0}, "on_each_pair's_order": {"agree": 3, "disagree": 0}, "mean_difference": -0.0467, "mean_absolute_difference_as_percent_of_the_mean_size": 3.1, "mean_absolute_difference_in_changes_between_members_as_percent_of_their_mean_size": 23.5}, "r²SCAN-D4 against ωB97M-V": {"on_each_member's_sign": {"agree": 3, "disagree": 0}, "on_each_pair's_order": {"agree": 3, "disagree": 0}, "mean_difference": -0.0767, "mean_absolute_difference_as_percent_of_the_mean_size": 5.4, "mean_absolute_difference_in_changes_between_members_as_percent_of_their_mean_size": 54.4}, "B2GP-PLYP-D3(BJ) against ωB97M-V": {"on_each_member's_sign": {"agree": 3, "disagree": 0}, "on_each_pair's_order": {"agree": 2, "disagree": 1}, "mean_difference": 0.193, "mean_absolute_difference_as_percent_of_the_mean_size": 8.1, "mean_absolute_difference_in_changes_between_members_as_percent_of_their_mean_size": 41.2}, "CCSD(T) against ωB97M-V": {"on_each_member's_sign": {"agree": 3, "disagree": 0}, "on_each_pair's_order": {"agree": 2, "disagree": 1}, "mean_difference": -0.0367, "mean_absolute_difference_as_percent_of_the_mean_size": 4.0, "mean_absolute_difference_in_changes_between_members_as_percent_of_their_mean_size": 33.8}}}]}